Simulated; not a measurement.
{"formula": "BaTb2NiO5", "space_group": "Immm", "property": "Bader charges", "method": {"name": "r²SCAN+U (U = 2.4 eV on Ni), with Bader's analysis of the density", "program": "our DFT code", "known_error": "In our tests on ten compounds of lanthanides with 4f in the core, our DFT code's charge on the lanthanide was 0.03 to 0.08 e higher than VASP's, and no other element's differed by more."}, "notes": ["Sites are numbered by element in the order of the structure's list, and are given only where an element's atoms differ by 0.05 e or more.", "A Bader charge is not an oxidation state: in a salt it's usually smaller, and in an alloy it also counts how the atoms share the space.", "Our own script averages the atoms' charges, and gives any maximum of the density on a bond between two like atoms of a non-metal or metalloid to those atoms.", "The remaining notes are on the crystal's structure and ground state.", "Tb is calculated as trivalent, with its 4f electrons held in the core, so their moment and levels are left out. Its PAW file is pslibrary's, regenerated with an added f projector that was set by agreement with VASP.", "Tb's filled 4f level can really lie above the anions' bands, and narrow the gap greatly.", "In our tests on oxides of divalent Mn or Ni, the gap in r²SCAN with a U was mostly too narrow, by up to 1.8 eV.", "r²SCAN+U can choose the wrong magnetic order, or give one to a crystal that really has none."], "structure": {"cell": {"a": 3.775, "b": 5.781, "c": 11.396}, "sites": [["Ba", "2a", 0, 0, 0], ["Tb", "4j", 0.5, 0, 0.2971], ["Ni", "2c", 0.5, 0.5, 0], ["O", "2d", 0.5, 0, 0.5], ["O", "8l", 0, 0.2401, 0.3512]], "relaxed_in": "r²SCAN+U (U = 2.4 eV on Ni)", "starting_structure": "a calculated one from the Materials Project"}, "values": {"mean_charges_e": {"Ba": 1.55, "Tb": 2.13, "Ni": 1.25, "O": -1.41}, "charges_of_unlike_sites_e": {"O1": -1.37, "O2": -1.42}, "mean_basin_volumes_Å3": {"Ba": 23.1, "Tb": 13.7, "Ni": 8.5, "O": 13.1}}, "ground_state": {"method": "r²SCAN+U", "program": "our DFT code", "energy_above_hull_meV_per_atom": 3, "magnetic_order_without_4f_moments": "antiferromagnetic"}, "run_times": {"this_property": ["Our DFT code, r²SCAN+U single point with Bader charges (18 atoms, 180 k-points, spin-polarised): 26 s on 16 vCPUs (AMD EPYC)."]}}